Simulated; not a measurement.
{"formula": "SrMg12", "space_group": "I4/mmm", "property": "relaxed structure and formation energy", "method": {"name": "r²SCAN", "program": "dft", "known_error": "On alloys and other crystals with few anions or none in our tests, it missed measured formation enthalpies by 0.05 eV per atom and volumes by 1.5% on average. Its competing phases and elements may have used one too. Put on one zero, their energies agreed within 0.13 meV per atom in nine of ten, but about one magnetic run in fifty ended in another state."}, "notes": ["A learned potential took the relaxation's first steps, and DFT finished it. No distortion of lower symmetry was looked for, except any that an order of spins or orbitals brings, so the crystal may be unstable against one.", "The hull is built from a list of measured and predicted phases of these elements, in the same method. Most of those were relaxed by a learned potential and then loosely by DFT, which in a few left the potential's cell as it was.", "The states at the Fermi level are averaged over about 0.1 eV.", "A label such as Mg1 counts that element's sites, in the structure's order.", "The formation energy is relative to fcc Sr (ferromagnetic in r²SCAN, unlike the real metal; the moments lower that metal by about 8 meV per Sr atom) and hcp Mg.", "Our list of phases has no other structure of this formula, so none was compared."], "values": {"formation_energy_eV_per_atom": -0.033, "energy_above_hull_meV_per_atom": 6, "cohesive_energy_eV_per_atom": 1.75, "band_gap_eV": 0.0, "states_at_fermi_level_per_eV_per_atom": 0.34, "unenhanced_sommerfeld_coefficient_mJ_per_K2_per_mol_of_atoms": 0.81, "density_g_per_cm3": 1.95, "volume_Å3_per_atom": 24.9, "magnetic_order": "none", "dimensions_of_bonding": 3, "is_polar": false, "nearest_neighbours_Å": {"Mg–Mg": 2.97, "Sr–Mg": 3.71}, "neighbours": {"Sr": "20 Mg (4 at 3.71, 8 at 3.74 and 8 at 3.98 Å)", "Mg1": "10 Mg (2 at 2.97, 4 at 3.02 and 4 at 3.20 Å) and 2 Sr at 3.98 Å [icosahedron]", "Mg2": "13 Mg at 3.04 to 3.66 Å and 1 Sr at 3.71 Å", "Mg3": "10 Mg at 3.02 to 3.31 Å and 2 Sr at 3.74 Å [distorted icosahedron]"}, "lowest_mixture_of_other_formulas": [{"formula": "Sr2Mg17", "space_group": "P6_3/mmc", "share_of_atoms": 0.731, "formation_energy_eV_per_atom": -0.053, "structure_is_from": "the Materials Project"}, {"formula": "Mg", "share_of_atoms": 0.269}], "energy_above_that_mixture_meV_per_atom": 6}, "structure": {"cell": {"a": 10.445, "c": 5.934}, "sites": [["Sr", "2a", 0, 0, 0], ["Mg", "8f", 0.25, 0.25, 0.25], ["Mg", "8i", 0.3547, 0, 0], ["Mg", "8j", 0.2818, 0.5, 0]], "relaxed_in": "r²SCAN", "before_relaxation": {"source": "a calculated one from the Alexandria database", "space_group": "I4/mmm", "cell": {"a": 10.422, "c": 6.032}, "sites": [["Sr", "2a", 0, 0, 0], ["Mg", "8f", 0.25, 0.25, 0.25], ["Mg", "8i", 0.3544, 0, 0], ["Mg", "8j", 0.2814, 0.5, 0]]}}, "notes_on_the_results": {"notes": ["The relaxed crystal is itself among the listed phases, one from Alexandria.", "No moments survive from a start with parallel spins."]}, "run_times": {"relaxation_and_ground_state": ["The learned potential PET-MAD, first guess at the structure, which DFT may not use (13 atoms): 11 s on 4 vCPUs (AMD EPYC).", "r²SCAN single point, 4 runs (13 atoms): from 8 s (96 k-points, light settings) to 23 s (320 k-points) on 4 vCPUs, summing to 66 s.", "r²SCAN relaxation (13 atoms, 160 k-points, 4 steps): 7 s on 16 vCPUs (AMD EPYC).", "r²SCAN single point with band energies (13 atoms, 160 k-points, bands at 84 k-points): 12 s on 16 vCPUs (AMD EPYC).", "Together these used 10 vCPU-minutes."]}}